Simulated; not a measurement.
{"formula": "Lu2Ti2O5Se2", "space_group": "I4/mmm", "property": "band gap under pressure", "method": {"name": "r²SCAN, from cells of slightly less and more volume with the shape and atoms relaxed, at 0 K", "program": "dft", "known_error": "In our tests of r²SCAN on nine mostly stiff crystals without moments, the gap's dE/d ln V was on average 1.0 eV from the measured one and its dE/dP 7 meV per GPa, though a soft crystal's error per GPa can be many times that."}, "caution": "The crystal's structure or ground state is in some doubt; see the notes after the results.", "values": {"gap_slope_with_pressure_meV_per_GPa": null, "gap_slope_with_log_volume_eV": null, "least_direct_gap_slope_with_log_volume_eV": null, "hydrostatic_bulk_modulus_GPa": null}, "structure": {"cell": {"a": 3.754, "c": 24.126}, "sites": [["Lu", "4e", 0, 0, 0.3443], ["Ti", "4e", 0, 0, 0.0747], ["O", "2a", 0, 0, 0], ["O", "8g", 0, 0.5, 0.0946], ["Se", "4e", 0, 0, 0.2006]], "relaxed_in": "r²SCAN", "starting_structure": "a calculated one from the Alexandria database"}, "ground_state": {"method": "r²SCAN", "program": "dft", "energy_above_hull_meV_per_atom": 15, "band_gap_eV": 0.49, "magnetic_order": "none"}, "notes_on_the_results": {"notes": ["Under pressure the stress doesn't follow the strain smoothly, as happens near a transition, so the numbers that follow may be far off, and don't count as results. With 2% less and more volume (steps of 0.02 in ln V), and the shape and atoms relaxed, the pressure changes by +1.28 and −0.39 GPa, which is a bulk modulus of 41.7 GPa. Each 1% of volume changes a by −0.03% and c by 1.05%. The r²SCAN gap changes by −59 meV when squeezed and by +50 meV when stretched. Those make no single slope. The squeezed side alone gives a dE/d ln V of 2.93 eV and the stretched side 2.48, and neither counts as a result. The least direct gap changes by −59 meV when squeezed and by +50 meV when stretched. Those make no single slope. The squeezed side alone gives a dE/d ln V of 2.93 eV and the stretched side 2.48, and neither counts as a result.", "The remaining notes are on the crystal's structure and ground state.", "In r²SCAN, a gap as narrow as this crystal's is often half the real one, or less."]}, "run_times": {"this_property": ["r²SCAN relaxation in a fixed cell, 7 runs (11 atoms, 256 k-points): from 6 s (1 step) to 16 s (5 steps) on 16 vCPUs (Intel Xeon), summing to 84 s.", "r²SCAN single point with band energies, 3 runs (11 atoms, 128 k-points, bands at 29 k-points): 15 to 17 s each on 4 vCPUs (Intel Xeon), summing to 49 s.", "Together these used 26 vCPU-minutes."]}}